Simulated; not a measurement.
{"material": "amorphous SiO₂/largely crystalline HfO₂ with an oxide layer of 50% Dy and 50% Nd", "family": "dipole layers between amorphous silica and largely crystalline hafnia", "design": {"dopant": "Dy", "codopant": "Nd", "share": 50}, "added_cations_1e14_per_cm2": {"Dy": 3.63, "Nd": 3.63}, "method": "Learned potentials made this structure. NEP89 quenched the two films, and PET-MAD relaxed them, and then, with every mass set to 25 u, melted the middle of the stack at 5000 K, held it at 3200 K for 4.5 ps, cooled it to 1400 K in 9 ps and then to 100 K, and relaxed it. r²SCAN in our DFT code at 500 eV (PAW, Γ point, dipole correction) then relaxed it for up to 12 steps, towards 0.12 eV/Å. Atoms tagged 0 stayed where the potentials put them, and those tagged 2 moved as one body. The undoped stacks' and crystalline oxides' values were calculated beforehand in our DFT code, with the same PAW files. A threshold shift is the vacuum step of a blank, which is the same stack with a layer of HfO₂, less this stack's. The learned potential is poor for open 4f shells, so it melted Y in place of Dy, and only the DFT relaxation tells the two apart. There Dy is trivalent, with its 4f electrons held in the core, so their levels are left out of the gap. The learned potential is poor for open 4f shells, so it melted La in place of Nd, and only the DFT relaxation tells the two apart. There Nd is trivalent, with its 4f electrons held in the core, so their levels are left out of the gap.", "check_against_measurements": "This method missed its check: for six elements, differences between mean shifts were 0.32 V off, where 0.25 was allowed and predicting no change gives 0.44. That supports a large change's direction, and not its size. The other quantities are unchecked. Measured with Dy alone, in other stacks: about −0.25 V from a 1 nm cap, of which an unknown share reached the interface (Van Elshocht et al., Journal of Vacuum Science and Technology B 27, 209, 2009). No measured shift was compared for Nd.", "limits": "There is no silicon channel, gate metal or fixed charge, and the layer was put at the interface by hand. The potentials have no explicit long-range electrostatics. PET-MAD's energies favour large dipoles more than r²SCAN's do, so it probably exaggerates differences between layers. The slab's free faces can set its gap. The melt's height is fixed by an assumed volume for each oxide, which the added thickness mostly repeats.", "note": "This is one small glass. Its step scatters from glass to glass by 0.6 to 1.2 V, depending on the layer, so only the mean of many is a prediction. A state's shares are as our DFT code divides it among the atoms, and another division would give other shares.", "caution": "Some of these results are doubtful; see the notes after them.", "zero_of_the_shifts": "The blank only adds HfO₂ to HfO₂, which should shift nothing, yet its vacuum step lies 0.26 ± 0.05 V from that of the stack with no layer, for an unknown cause. So the zero of these shifts is unsure by about that much, and those from the blank were mostly more negative than the measured ones.", "threshold_shift_of_all_cells_V": {"mean": -0.592, "standard_error": 0.069, "cells": 128, "mean_from_the_stack_with_no_layer": -0.327}, "r2SCAN": {"vacuum_step_hafnia_less_silica_eV": -0.974, "slab_gap_eV": 4.485, "highest_filled_state_shares": {"O": 0.96, "Si": 0.0, "Hf": 0.04, "Nd": 0.0, "Dy": 0.0}, "lowest_empty_state_shares": {"O": 0.4, "Si": 0.0, "Hf": 0.59, "Nd": 0.0, "Dy": 0.0}, "threshold_shift_V": -0.585, "largest_force_left_eV_per_angstrom": 0.389, "dopants": {"Dy": {"effective_coordination_number": 5.61, "oxygen_bond_angstrom": 2.243, "share_of_its_oxygens_on_Si": 0.45, "share_of_its_oxygens_on_Hf": 0.59}, "Nd": {"effective_coordination_number": 5.14, "oxygen_bond_angstrom": 2.382, "share_of_its_oxygens_on_Si": 0.47, "share_of_its_oxygens_on_Hf": 0.58}}, "Si_O_Si_bridges": 41, "oxygens_on_one_Si": 14, "O_O_bonds": 0}, "structure_from_the_learned_potentials": {"cell_angstrom": [10.5, 10.5, 29.0], "elements": "O O Si O O O O Si Si O O Si O O O Si O O Si Si Si O O Si O O O Si O O Si Si O O O O O Si Si O O O Si Si O O Si O O Si O O O O O O O O O Si O Si Si O O O O Si Si O O Si O Hf O Hf O Hf Hf O O Hf Hf O O O O Hf O O O O O O O Hf O Hf O Hf O Hf O O Hf O O Hf O O O Hf O Hf O O O O O Hf O O O Hf O O O O Hf Hf O Hf Hf Hf O O O Hf O O O O O Hf Nd O O O O Nd Nd Dy Dy O O O Nd O O Dy Dy O O O", "tags": "01110100010100111001001000001100110001001010111011101010000110101111011111221112112122221122211211111212211122222222111112111212122112122221122211111111111111111111", "positions_angstrom": [[2.293, 9.936, 7.024], [7.821, 0.594, 9.794], [4.097, 6.311, 11.389], [2.886, 5.459, 10.618], [10.026, 10.475, 7.229], [8.997, 7.654, 12.29], [7.614, 9.796, 5.92], [3.198, 8.731, 6.429], [0.568, 2.601, 8.497], [6.997, 6.053, 12.71], [9.346, 1.275, 5.132], [5.394, 8.948, 11.006], [1.461, 1.271, 8.504], [9.196, 4.045, 5.263], [8.158, 8.863, 15.393], [6.469, 6.523, 9.582], [5.859, 9.18, 12.539], [6.15, 9.936, 8.076], [1.002, 10.329, 7.923], [9.26, 10.0, 15.038], [3.392, 6.002, 7.305], [3.493, 7.612, 7.582], [10.299, 9.209, 14.034], [0.441, 7.893, 5.629], [5.853, 1.203, 6.114], [0.282, 7.858, 7.27], [1.754, 5.787, 7.372], [6.083, 5.442, 6.571], [5.346, 5.768, 10.501], [5.259, 10.454, 10.369], [0.398, 6.431, 8.081], [9.341, 2.633, 6.052], [7.928, 6.141, 10.183], [3.532, 2.867, 10.309], [2.081, 8.043, 5.357], [0.166, 2.857, 6.955], [4.703, 9.292, 5.948], [3.01, 4.181, 9.53], [6.062, 10.117, 6.459], [10.09, 9.16, 5.048], [5.168, 3.76, 14.31], [6.029, 2.026, 8.575], [4.015, 2.608, 14.322], [9.2, 10.286, 5.824], [0.957, 9.546, 9.362], [1.458, 3.824, 9.137], [0.913, 10.185, 10.854], [9.614, 5.577, 7.485], [10.036, 0.474, 11.138], [2.642, 2.226, 11.568], [9.769, 2.466, 9.476], [6.267, 6.156, 8.014], [3.7, 2.087, 12.792], [4.55, 5.86, 6.104], [2.176, 0.662, 11.283], [10.116, 6.56, 5.117], [7.469, 5.895, 5.798], [5.995, 3.833, 6.575], [8.076, 2.392, 7.032], [6.309, 0.546, 9.244], [4.037, 7.969, 11.212], [9.087, 5.544, 5.909], [8.933, 1.526, 10.552], [3.85, 4.76, 8.275], [1.0, 8.908, 11.854], [0.794, 6.691, 13.154], [6.325, 8.094, 9.99], [0.029, 8.069, 12.871], [6.465, 2.39, 7.057], [8.193, 2.348, 11.699], [0.39, 6.422, 9.659], [8.295, 6.208, 11.771], [9.051, 1.675, 18.613], [8.062, 0.37, 19.76], [4.616, 0.457, 21.943], [8.108, 1.718, 23.522], [2.942, 6.37, 16.033], [1.159, 5.964, 19.806], [3.176, 8.012, 17.405], [6.354, 2.87, 23.951], [4.562, 9.497, 18.246], [4.534, 5.846, 14.9], [9.854, 4.304, 22.419], [7.846, 9.575, 18.252], [4.615, 5.706, 21.937], [9.861, 0.428, 23.896], [1.104, 0.462, 21.938], [4.61, 6.966, 23.519], [1.594, 1.297, 18.961], [4.804, 4.462, 18.075], [9.863, 8.119, 23.949], [8.111, 8.434, 22.135], [4.612, 8.433, 22.13], [6.298, 9.64, 20.279], [8.029, 4.392, 18.25], [4.608, 1.719, 23.522], [6.334, 4.402, 20.232], [4.542, 5.672, 19.607], [4.379, 1.788, 18.366], [6.145, 3.08, 18.463], [9.75, 6.448, 16.253], [1.105, 1.719, 23.52], [9.874, 6.967, 19.498], [1.105, 3.186, 22.129], [1.107, 6.97, 23.515], [4.911, 7.032, 17.811], [4.297, 1.138, 14.994], [8.963, 1.935, 16.465], [6.364, 0.428, 23.893], [4.608, 3.18, 22.127], [2.857, 5.677, 23.881], [9.86, 9.556, 22.422], [8.103, 5.712, 21.938], [2.856, 4.3, 22.416], [8.105, 3.185, 22.131], [1.099, 5.71, 21.935], [4.883, 7.831, 14.718], [2.817, 4.631, 20.318], [6.316, 6.916, 20.056], [8.088, 5.429, 16.524], [2.807, 6.983, 19.24], [2.858, 8.116, 23.947], [3.019, 9.788, 20.371], [4.694, 0.395, 19.758], [0.373, 2.658, 16.78], [6.358, 5.677, 23.895], [9.866, 4.505, 20.337], [6.358, 8.118, 23.952], [6.271, 8.283, 18.628], [6.363, 9.552, 22.424], [8.116, 0.461, 21.94], [1.195, 10.092, 19.726], [8.12, 5.778, 19.782], [6.356, 4.303, 22.421], [6.44, 1.607, 19.85], [9.855, 2.87, 23.949], [2.858, 0.427, 23.889], [8.109, 6.966, 23.523], [2.857, 2.868, 23.947], [1.02, 4.914, 18.134], [8.898, 3.86, 15.4], [1.11, 8.436, 22.125], [9.854, 5.678, 23.891], [2.861, 9.552, 22.422], [3.68, 9.594, 13.878], [6.566, 5.9, 15.335], [8.679, 0.975, 14.625], [9.79, 9.822, 20.279], [2.781, 3.234, 15.19], [0.976, 4.811, 15.819], [7.544, 3.545, 13.432], [0.26, 3.014, 18.977], [0.719, 5.195, 11.419], [7.747, 6.956, 17.936], [9.204, 4.945, 12.165], [7.046, 2.392, 16.817], [2.682, 1.251, 16.8], [2.856, 9.456, 15.949], [1.456, 3.221, 11.939], [9.574, 8.295, 17.583], [6.922, 7.861, 13.965], [1.292, 8.859, 18.165], [3.982, 5.945, 12.949], [9.954, 10.406, 16.463]]}, "structure_after_r2SCAN": {"cell_angstrom": [10.5, 10.5, 29.0], "elements": "O O Si O O O O Si Si O O Si O O O Si O O Si Si Si O O Si O O O Si O O Si Si O O O O O Si Si O O O Si Si O O Si O O Si O O O O O O O O O Si O Si Si O O O O Si Si O O Si O Hf O Hf O Hf Hf O O Hf Hf O O O O Hf O O O O O O O Hf O Hf O Hf O Hf O O Hf O O Hf O O O Hf O Hf O O O O O Hf O O O Hf O O O O Hf Hf O Hf Hf Hf O O O Hf O O O O O Hf Nd O O O O Nd Nd Dy Dy O O O Nd O O Dy Dy O O O", "tags": "01110100010100111001001000001100110001001010111011101010000110101111011111221112112122221122211211111212211122222222111112111212122112122221122211111111111111111111", "positions_angstrom": [[2.293, 9.936, 7.024], [7.847, 0.546, 9.778], [4.213, 6.097, 11.477], [2.976, 5.285, 10.684], [10.026, 10.475, 7.229], [9.353, 7.665, 11.871], [7.614, 9.796, 5.92], [3.198, 8.731, 6.429], [0.568, 2.601, 8.497], [7.144, 6.31, 12.478], [9.346, 1.275, 5.132], [5.32, 8.865, 11.006], [1.461, 1.271, 8.504], [9.196, 4.045, 5.263], [8.256, 8.471, 15.027], [6.494, 6.484, 9.576], [5.62, 9.112, 12.579], [6.15, 9.936, 8.076], [1.002, 10.329, 7.923], [9.38, 9.608, 14.778], [3.392, 6.002, 7.305], [3.493, 7.612, 7.582], [10.554, 8.832, 13.955], [0.441, 7.893, 5.629], [5.853, 1.203, 6.114], [0.282, 7.858, 7.27], [1.754, 5.787, 7.372], [6.083, 5.442, 6.571], [5.448, 5.624, 10.495], [5.268, 10.386, 10.364], [0.398, 6.431, 8.081], [9.341, 2.633, 6.052], [8.015, 6.167, 10.004], [3.537, 2.717, 10.036], [2.081, 8.043, 5.357], [0.166, 2.857, 6.955], [4.703, 9.292, 5.948], [3.028, 4.126, 9.487], [6.062, 10.117, 6.459], [10.09, 9.16, 5.048], [5.332, 3.349, 14.403], [6.029, 2.026, 8.575], [4.061, 2.394, 14.049], [9.2, 10.286, 5.824], [1.001, 9.515, 9.34], [1.444, 3.844, 9.119], [1.032, 10.155, 10.829], [9.614, 5.577, 7.485], [10.141, 0.429, 11.115], [2.779, 2.157, 11.395], [9.788, 2.444, 9.49], [6.267, 6.156, 8.014], [4.003, 2.327, 12.426], [4.55, 5.86, 6.104], [2.344, 0.575, 11.229], [10.116, 6.56, 5.117], [7.469, 5.895, 5.798], [5.995, 3.833, 6.575], [8.076, 2.392, 7.032], [6.317, 0.529, 9.257], [4.033, 7.762, 11.223], [9.087, 5.544, 5.909], [8.977, 1.454, 10.552], [3.85, 4.76, 8.275], [1.308, 8.892, 11.845], [1.012, 6.48, 12.911], [6.291, 8.04, 10.012], [0.271, 7.879, 12.652], [6.465, 2.39, 7.057], [8.202, 2.293, 11.653], [0.433, 6.414, 9.651], [8.462, 6.331, 11.567], [9.105, 1.314, 18.189], [7.888, 0.011, 19.075], [4.347, -0.071, 21.241], [7.839, 1.191, 22.82], [2.608, 6.021, 15.728], [1.044, 5.776, 19.175], [2.992, 7.707, 16.85], [6.085, 2.342, 23.249], [4.447, 9.037, 17.63], [4.48, 5.3, 15.31], [9.585, 3.776, 21.718], [7.608, 9.152, 17.654], [4.346, 5.179, 21.236], [9.592, -0.1, 23.194], [0.836, -0.066, 21.237], [4.341, 6.438, 22.817], [1.537, 0.876, 18.365], [4.659, 4.114, 17.11], [9.595, 7.592, 23.247], [7.842, 7.907, 21.434], [4.344, 7.906, 21.429], [6.049, 9.181, 19.64], [7.792, 3.92, 17.601], [4.34, 1.191, 22.82], [5.971, 3.858, 19.502], [4.36, 5.186, 18.932], [4.154, 1.4, 17.71], [5.896, 2.577, 17.75], [9.682, 6.081, 15.748], [0.837, 1.191, 22.819], [9.606, 6.496, 19.019], [0.836, 2.658, 21.428], [0.838, 6.442, 22.814], [4.766, 6.509, 17.136], [3.919, 0.804, 14.452], [8.913, 1.591, 15.997], [6.096, -0.1, 23.192], [4.339, 2.653, 21.425], [2.588, 5.149, 23.179], [9.592, 9.028, 21.721], [7.835, 5.184, 21.237], [2.588, 3.772, 21.715], [7.836, 2.657, 21.43], [0.831, 5.182, 21.234], [4.533, 7.615, 14.922], [2.52, 4.122, 19.579], [6.058, 6.405, 19.442], [8.049, 5.053, 15.998], [2.845, 6.6, 18.771], [2.589, 7.589, 23.245], [2.758, 9.319, 19.673], [4.452, -0.048, 19.091], [0.325, 2.41, 16.261], [6.09, 5.149, 23.193], [9.546, 3.985, 19.678], [6.089, 7.59, 23.251], [6.086, 7.83, 18.057], [6.095, 9.024, 21.723], [7.847, -0.067, 21.239], [0.938, 9.706, 19.069], [7.938, 5.278, 19.154], [6.088, 3.776, 21.72], [6.204, 1.146, 19.182], [9.587, 2.343, 23.247], [2.589, -0.1, 23.188], [7.841, 6.439, 22.821], [2.588, 2.34, 23.245], [0.82, 4.693, 17.578], [8.639, 3.459, 14.867], [0.841, 7.908, 21.423], [9.586, 5.15, 23.189], [2.592, 9.024, 21.72], [3.352, 9.12, 13.623], [6.495, 5.619, 14.943], [8.872, 0.544, 14.258], [9.537, 9.299, 19.581], [2.831, 3.169, 14.827], [0.879, 4.559, 15.275], [7.262, 3.778, 12.966], [0.359, 2.728, 18.504], [0.718, 4.979, 11.249], [7.586, 6.527, 17.401], [9.201, 4.965, 12.015], [6.99, 1.619, 16.428], [2.351, 1.049, 16.191], [2.429, 9.265, 15.68], [1.53, 3.048, 11.825], [9.399, 7.861, 17.149], [6.522, 7.705, 14.001], [1.07, 8.096, 17.817], [4.307, 5.674, 13.008], [9.956, 10.046, 16.257]]}, "notes_on_the_results": {"known_limit": "Where our DFT code holds a lanthanide's 4f shell in the core, it uses pslibrary's PAW files with an added f projector. That projector was set by agreement with VASP, so a repeat in VASP isn't wholly independent. "}, "run_times": ["melt and quench of 2 cells with the learned potential PET-MAD, 64 runs (164 atoms): 3,372 to 6,911 s each on 4 vCPUs (AMD EPYC).", "r²SCAN relaxation in our DFT code, 128 runs (164 atoms): 130 to 1,704 s each on 16 vCPUs (AMD EPYC, Intel Xeon).", "HSE06 single point in our DFT code, 4 runs (164 atoms): 450 to 790 s each on 16 vCPUs (AMD EPYC)."]}